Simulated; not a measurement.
{"series": "Core levels after adsorption of OHx on TiN(111), with a full layer of NH in the places of the next N", "what_changes": "the number of H", "about": "These values are gathered from the members' own records, and the series may have further members that aren't given here. A pair of members is compared in the methods that have both. The methods disagree on it if two put it in opposite orders, each by more than any stated margin, and it's otherwise too close to tell if one is within that margin. Signs are counted likewise. A percentage is null where the mean size is within the margin. Agreement between methods doesn't show that they're right.", "quantities": [{"quantity": "O 1s binding energy from the Fermi level, in eV", "methods_and_checks": ["Plane-wave PAW DFT in VASP 6.6.1, as the difference of total energies with and without a core hole, corrected on a surface for the hole's periodic images. Each functional takes the same structure, which r²SCAN+rVV10 in our DFT code relaxed, mostly from a learned potential's proposal. Each element's binding energies are tied to one measured line, so the functionals' agreement on their size shows little, and it's their changes between members that test them. The runs have a frozen core, and on our test molecules r²SCAN's 2p shifts of Al, Si, P and S were on average 6 to 7% larger than all-electron PySCF's, by up to 0.6 eV, and some metals' were off by as large a share or more. A small shift whose initial- and final-state parts nearly cancel can be off by a larger one. A member with unlike atoms of an element gives the sort that its note names. Unless the quantity names an element, that atom can be of another element from one member to the next, as the one that binds comes first. Outside metals each face has its own zero, its vacuum level, so a change of binding energy between faces includes that of their potentials, and spectra wouldn't show it as it stands. Members can differ in their site and coverage, and their own records have the known errors."], "members": [{"member": "O", "note": "1s of O, bonded to Ti of the surface; its sort is unchecked against measurements", "r²SCAN": 529.06, "RPBE": 529.05, "PBEsol": 529.17}, {"member": "OH", "note": "1s of O in OH, bonded to H, and to Ti of the surface; its sort is unchecked against measurements", "r²SCAN": 532.46, "RPBE": 532.2, "PBEsol": 532.34}], "agreement": {"margin": 0.1, "all methods": {"on_each_member's_sign": {"agree": 2, "disagree": 0}, "on_each_pair's_order": {"agree": 1, "disagree": 0}}, "RPBE against r²SCAN": {"on_each_member's_sign": {"agree": 2, "disagree": 0}, "on_each_pair's_order": {"agree": 1, "disagree": 0}, "mean_difference": -0.135, "mean_absolute_difference_as_percent_of_the_mean_size": 0.0, "mean_absolute_difference_in_changes_between_members_as_percent_of_their_mean_size": 7.4}, "PBEsol against r²SCAN": {"on_each_member's_sign": {"agree": 2, "disagree": 0}, "on_each_pair's_order": {"agree": 1, "disagree": 0}, "mean_difference": -0.005, "mean_absolute_difference_as_percent_of_the_mean_size": 0.0, "mean_absolute_difference_in_changes_between_members_as_percent_of_their_mean_size": 6.8}}}, {"quantity": "shift from the substrate's own line, of a surface atom that the species has changed, in eV", "methods_and_checks": ["Plane-wave PAW DFT in VASP 6.6.1, as the difference of total energies with and without a core hole, corrected on a surface for the hole's periodic images. Each functional takes the same structure, which r²SCAN+rVV10 in our DFT code relaxed, mostly from a learned potential's proposal. Each element's binding energies are tied to one measured line, so the functionals' agreement on their size shows little, and it's their changes between members that test them. The runs have a frozen core, and on our test molecules r²SCAN's 2p shifts of Al, Si, P and S were on average 6 to 7% larger than all-electron PySCF's, by up to 0.6 eV, and some metals' were off by as large a share or more. A small shift whose initial- and final-state parts nearly cancel can be off by a larger one. A member with unlike atoms of an element gives the sort that its note names. Unless the quantity names an element, that atom can be of another element from one member to the next, as the one that binds comes first. Outside metals each face has its own zero, its vacuum level, so a change of binding energy between faces includes that of their potentials, and spectra wouldn't show it as it stands. Members can differ in their site and coverage, and their own records have the known errors."], "members": [{"member": "O", "note": "2p3/2 of surface Ti bonded to 3 N, and to O of the species; its sort is unchecked against measurements", "r²SCAN": 0.47, "RPBE": 0.3, "PBEsol": 0.21}, {"member": "OH", "note": "2p3/2 of surface Ti bonded to 3 N, and to O of the species; its sort is unchecked against measurements", "r²SCAN": 1.08, "RPBE": 0.92, "PBEsol": 0.86}], "agreement": {"margin": 0.1, "all methods": {"on_each_member's_sign": {"agree": 2, "disagree": 0}, "on_each_pair's_order": {"agree": 1, "disagree": 0}}, "RPBE against r²SCAN": {"on_each_member's_sign": {"agree": 2, "disagree": 0}, "on_each_pair's_order": {"agree": 1, "disagree": 0}, "mean_difference": -0.165, "mean_absolute_difference_as_percent_of_the_mean_size": 21.3, "mean_absolute_difference_in_changes_between_members_as_percent_of_their_mean_size": 1.6}, "PBEsol against r²SCAN": {"on_each_member's_sign": {"agree": 2, "disagree": 0}, "on_each_pair's_order": {"agree": 1, "disagree": 0}, "mean_difference": -0.24, "mean_absolute_difference_as_percent_of_the_mean_size": 31.0, "mean_absolute_difference_in_changes_between_members_as_percent_of_their_mean_size": 6.6}}}]}